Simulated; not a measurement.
{"formula": "KCdF3", "space_group": "Pm-3m", "property": "electronic permittivity and Born charges", "method": {"name": "HSE06 perturbation theory, with the ions held, on the structure from r²SCAN", "program": "dft", "known_error": "In our tests of HSE06 on 19 crystals without moments, the electronic permittivity was typically 2% from the measured one, and at worst 35% too low."}, "notes": ["The indices and the reflectance, at normal incidence, hold well below the gap and above the vibrations, and the polarisability is by Clausius and Mossotti's relation.", "Tensors have x along a and y in the plane of a and b, and a Born tensor is that of the atom at its site's listed position, with a row for each direction of the field.", "The structure's stability wasn't tested in HSE06.", "The remaining notes are on the crystal's structure and ground state.", "A real form can lie above another if it is made at high pressure or temperature. DFT can also misrank two forms, as r²SCAN puts rutile above anatase, and hcp Co above bcc.", "The gap of a halide in r²SCAN is typically 25 to 35% too narrow, by our tests."], "values": {"electronic_permittivity": 2.12, "refractive_index": 1.45, "principal_refractive_indices": [1.454, 1.454, 1.454], "birefringence": 0.0, "reflectance_below_the_gap": 0.034, "electronic_polarisability_Å3_per_formula_unit": 5.46, "electronic_permittivity_tensor": [[2.12, 0, 0], [0, 2.12, 0], [0, 0, 2.12]], "born_charges_e": [{"site": "K", "mean": 1.18}, {"site": "Cd", "mean": 2.33}, {"site": "F", "mean": -1.17, "tensor": [[-1.75, 0, 0], [0, -0.88, 0], [0, 0, -0.88]]}]}, "measured": ["Measured on KCdF3 (Pnma): refractive index 1.46 (at 589 nm)."], "structure": {"cell": {"a": 4.386}, "sites": [["K", "1a", 0, 0, 0], ["Cd", "1b", 0.5, 0.5, 0.5], ["F", "3c", 0, 0.5, 0.5]], "relaxed_in": "r²SCAN", "starting_structure": "a calculated one from the Materials Project"}, "ground_state": {"method": "r²SCAN", "program": "dft", "energy_above_hull_meV_per_atom": 27, "magnetic_order": "none"}, "notes_on_the_results": {"notes": ["The remaining notes are on the crystal's structure and ground state.", "The crystal lies 27 meV per atom above another structure of this formula, a measured one (COD 1530090) in space group Pnma."]}, "run_times": {"this_property": ["HSE06 single point (5 atoms, 32 k-points): 11 s on 16 vCPUs (Intel Xeon).", "HSE06 DFPT permittivity and Born charges with their ground state (5 atoms, 32 k-points, further k-points of its own for the field's response): 8 s on 16 vCPUs (AMD EPYC).", "Together these used 5.1 vCPU-minutes."]}}